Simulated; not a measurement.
{"formula": "Mg8In2Sb", "space_group": "C2/m", "property": "Bader charges", "method": {"name": "r²SCAN, with Bader's analysis of the density", "program": "our DFT code", "known_error": "In our tests on over 100 crystals, our DFT code's and VASP's mean charges of an element differed by 0.01 e in the median, and by about 0.3 e at most, in perchlorates, where our DFT code's match a calculation with all the electrons."}, "notes": ["Sites are numbered by element in the order of the structure's list, and are given only where an element's atoms differ by 0.05 e or more.", "A Bader charge is not an oxidation state: in a salt it's usually smaller, and in an alloy it also counts how the atoms share the space.", "Our own script averages the atoms' charges, and gives any maximum of the density on a bond between two like atoms of a non-metal or metalloid to those atoms.", "Electrons between the atoms, as in an electride, count as an atom's unless the density has a maximum there.", "The values leave out spin–orbit coupling."], "values": {"mean_charges_e": {"Mg": 1.01, "In": -2.62, "Sb": -2.87}, "charges_of_unlike_sites_e": {"Mg1": 0.93, "Mg2": 1.23, "Mg3": 1.09, "Mg4": 0.8}, "mean_basin_volumes_Å3": {"Mg": 12.3, "In": 48.5, "Sb": 53.7}}, "structure": {"cell": {"a": 16.257, "b": 4.453, "c": 7.142, "beta": 105.62}, "sites": [["Mg", "4i", 0.0935, 0, 0.4584], ["Mg", "4i", 0.1816, 0, 0.9147], ["Mg", "4i", 0.3585, 0, 0.8051], ["Mg", "4i", 0.4549, 0, 0.2753], ["In", "4i", 0.2763, 0, 0.3505], ["Sb", "2a", 0, 0, 0]], "relaxed_in": "r²SCAN", "starting_structure": "a calculated one from the Alexandria database"}, "ground_state": {"method": "r²SCAN", "program": "our DFT code", "energy_above_hull_meV_per_atom": 92, "magnetic_order": "none"}, "run_times": {"this_property": ["Our DFT code, r²SCAN single point with Bader charges (11 atoms, 392 k-points): 14 s on 16 vCPUs (AMD EPYC)."]}}